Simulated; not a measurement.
{"fragment": "CH3CH2I", "formula": "C2H5I", "covered_by": "(EtCp)*, 4 in the cell, or 2.3 a nm²", "abbreviations": {"EtCp": "ethylcyclopentadienyl, C7H9"}, "face": "Mo(110)", "about": "Part of a network of reactions for the thermal atomic layer deposition of Mo on itself. The slab was cut from the crystal at rev-vdW-DF2's lattice (a = 3.149 Å), and is 6.7 Å thick, with its lowest 50% of atoms held. In rev-vdW-DF2's tests of this slab with Cl, CO and an adatom, a finer k-mesh than the energies' moved an energy of adsorption by up to 0.03 eV (1.5%), a wider cell (where the site was the same) by 0.02 eV (0.8%), and more held layers by 0.02 eV (0.9%), where the percentages are of those energies' mean size. ", "method": "Plane-wave PAW DFT in our DFT code. rev-vdW-DF2 made the structures and vibrations, from starts that learned potentials proposed, and r²SCAN+rVV10, optB88-vdW and RPBE are single points on those structures. optB88-vdW is close kin to rev-vdW-DF2, so their agreement shows little. RPBE has no dispersion, so it binds large fragments too weakly, to the slab and to each other. A star marks what is adsorbed. Energies are electronic, with no zero-point energy unless they say so. PET-MAD ran with D3 dispersion. The slab is Mo100, with its lowest 50 atoms held, in a cell of 1.75 nm² by 27.5 Å, with a dipole correction. Its k-mesh is 2×2 shifted for structures and 3×3 for energies, which are extrapolated from a Gaussian smearing of 0.2 eV. Each energy had a search for lower electronic states. rev-vdW-DF2's also tested for a magnet, and the other methods have spin only where it found one. In a bond or a structure the slab's atoms are marked (s) and the layer's (l), and z is from the slab's highest atom under the layer alone. Atoms count as bonded within 1.22 times the sum of their covalent radii plus 0.1 Å, and hollows of different stacking aren't told apart. Wavenumbers are with the slab held still, so by the reduced mass the stretch of a bond to one of its atoms is too low, by up to about half where that atom is much the lighter. The layer is held still too, so the stretch of a heavy atom's bond to one of its light atoms can be several times too low. The layer's copies are spectators, and whatever the equation names is added to them. Every structure has that same count, which stay whole on the slab but are arranged anew, and its energy is taken against the layer alone, as its own search arranged it, which needn't be the lowest way. What is added can squeeze the spectators into the rest of a small cell, which can cost more than on a wide face at this coverage. Only a metal atom that is added, bare or in a complex, may bond to spectators, and not if one of its ligands is their like. Any other bond to one counts as another species, and so as another step. Whether such a layer would form, or last at a process's temperature, isn't tested here.", "the_layer_alone_in_rev-vdW-DF2": {"copies_by_their_bonds": {"C to 1 Mo; C to 2 Mo (×4)": 3, "C to 1 Mo (×2); C to 2 Mo; C to 3 Mo (×2)": 1}}, "known_errors": ["Against 9 binding energies of H, O and small molecules on Ru, Rh and Ir, derived from measurements, the mean absolute error was 0.33 eV (29% of the mean size) in rev-vdW-DF2, 0.49 (43%) in r²SCAN+rVV10, 0.33 (29%) in optB88-vdW and 0.29 (25%) in RPBE. In rev-vdW-DF2, all of them were too strong. RPBE's error is mostly that of NH₃ and two alkanes, which it binds too weakly or not at all. In rev-vdW-DF2, 7 differences between them of over 0.2 eV (0.61 on average) were 25% off, and 100% had the right sign. So rev-vdW-DF2 missed our pass mark (0.2 eV and 25%, with differences under 50% off and 85% right in sign). Trends between faces are barely tested. No measured case had a halogen, a precursor or a large ligand, or was on Mo or a compound.", "That check is of clean faces. Among spectators only two values were checked, water's binding among O on Ru and CO's barrier to burning among O on Rh (with 0.44 of a layer, against the measured 0.5), and the mean absolute error was 0.18 eV (20% of the mean size) in rev-vdW-DF2, 0.33 (37%) in r²SCAN+rVV10, 0.18 (21%) in optB88-vdW and 0.27 (30%) in RPBE. These are too few for a pass.", "A lower arrangement may exist. A fragment that is no step's reactant has seldom had such a start.", "Of 161 random states and tops on covered faces, a search twice as long from another seed found one lower by over 0.1 eV for 29 (18%), by 1.12 eV at most, and only a higher one for 25. It found one for 1 of the 2 that had none.", "In 14 random cases with no spin in the narrower cells, VASP's r²SCAN+rVV10 gave the saddles' heights over their two ends within 0.008 eV of this program's on average (1.0% of their mean size), and 0.04 eV at worst."], "search": "The learned potential PET-MAD relaxed 73 starts, and then 48 changes to the lowest. Another learned potential relaxed the lowest again. DFT relaxed 4 of the proposed structures.", "reaction": "CH3CH2I(g) → CH3CH2I*", "its_energy_eV": {"covered": {"rev-vdW-DF2": -0.77, "r²SCAN+rVV10": -0.9, "optB88-vdW": -0.85, "RPBE": 0.54, "range": "1.44 eV, 188% of their mean size (0.13 eV without RPBE)", "signs": "differ, but only by RPBE's"}, "clean": {"rev-vdW-DF2": -1.41, "r²SCAN+rVV10": -1.55, "optB88-vdW": -1.41, "RPBE": -0.56}}, "rise_from_the_clean_face_eV": {"rev-vdW-DF2": 0.63, "r²SCAN+rVV10": 0.65, "optB88-vdW": 0.56, "RPBE": 1.1, "range": "0.54 eV, 73% of their mean size (0.09 eV without RPBE)", "signs": "agree"}, "in_rev-vdW-DF2": {"bonded": "I to 2 Mo", "bonded_on_the_clean_face": "I to 2 Mo", "bonds_to_the_slab_Å": {"I8–Mo(s)": [2.79, 2.88]}, "own_bonds_Å": {"C1–H2": 1.1, "C1–H3": 1.1, "C1–H4": 1.1, "C1–C5": 1.51, "C5–H6": 1.1, "C5–H7": 1.1, "C5–I8": 2.36}, "bader_charge_e": -0.19, "bader_charges_e": {"C1": 0.04, "H2": 0.0, "H3": 0.01, "H4": 0.0, "C5": -0.14, "H6": 0.01, "H7": 0.01, "I8": -0.12}, "work_function_eV": {"the_layer_alone": 3.34, "with_it": 3.34}, "wavenumbers_cm-1": "45 67 75 83 102 113 188 201 313 665 871 903 1011 1076 1194 1356 1406 1431 1434 2908 2962 2973 3002 3046", "to_the_nearest_spectators_Å": ["H6–H(l) 2.20", "H6–H(l) 2.39", "I8–H(l) 2.86"], "structure_Å": "C1 0.00 0.00 4.80; H2 1.02 0.21 4.44; H3 0.06 -0.92 5.41; H4 -0.30 0.82 5.46; C5 -0.97 -0.18 3.66; H6 -0.68 -0.92 2.90; H7 -2.01 -0.33 3.98; I8 -1.07 1.76 2.33; Mo(s) -2.37 1.51 -0.12; Mo(s) 0.40 1.44 -0.13; H(l) 0.77 -2.53 2.47; H(l) -1.75 -3.01 2.48; H(l) 1.51 2.55 3.29"}, "notes": ["Some of the clean face's values are from a cell of another width."], "run_times": ["a search for a fragment's layers with the learned potential PET-MAD (244 atoms): 8,285 s on 16 vCPUs (AMD EPYC).", "anneals by molecular dynamics, and relaxations with a learned potential, and not DFT (164 atoms): 132 s on one shared H100.", "relaxations with a learned potential, and not DFT, 2 runs (164 to 172 atoms): 2 to 3 s each on one shared H100.", "rev-vdW-DF2 relaxation of a slab in our DFT code, 8 runs (164 to 172 atoms): 325 to 1,866 s each on 16 vCPUs (AMD EPYC, Intel Xeon).", "a run of our DFT code that needed more memory, 3 runs (164 to 172 atoms): 347 to 500 s each on 16 vCPUs (AMD EPYC, Intel Xeon).", "rev-vdW-DF2 single point on a slab in our DFT code, with a search for lower electronic states, 3 runs (164 to 172 atoms): 299 to 623 s each on 32 vCPUs (AMD EPYC, Intel Xeon).", "a search for a fragment's poses with the learned potential PET-MAD (108 atoms): 541 s on 16 vCPUs (AMD EPYC).", "a search for a fragment's poses among spectators with the learned potential PET-MAD (172 atoms): 1,274 s on 16 vCPUs (Intel Xeon).", "r²SCAN+rVV10 single point on a slab in our DFT code, with a search for lower electronic states, 2 runs (164 to 172 atoms): 360 to 687 s each on 16 vCPUs (AMD EPYC, Intel Xeon).", "optB88-vdW single point on a slab in our DFT code, with a search for lower electronic states, 2 runs (164 to 172 atoms): 128 to 194 s each on 16 vCPUs (AMD EPYC).", "RPBE single point on a slab in our DFT code, with a search for lower electronic states, 2 runs (164 to 172 atoms): 92 to 161 s each on 16 vCPUs (AMD EPYC).", "rev-vdW-DF2 single point on a slab in our DFT code, with a search for lower electronic states (164 atoms): 187 s on 16 vCPUs (Intel Xeon).", "rev-vdW-DF2 force constants of an adsorbate by finite differences in our DFT code, 2 runs (172 atoms): 1,223 to 1,429 s each on 16 vCPUs (AMD EPYC)."]}